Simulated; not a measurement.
{"material": "amorphous Si₀.₉Ta₀.₁O₁.₇₆N₀.₂ on InAs", "family": "amorphous insulators on silicon, germanium and other cubic channels", "design": {"channel": "InAs", "host": "Si", "guest": "Ta", "share": 0.1, "nitrogen": 0.1}, "what": "one cell of amorphous Si₀.₉Ta₀.₁O₁.₇₆N₀.₂", "formula": "Ta4N8O68Si35", "method": "Quenched from the melt with the learned potential PET-MAD, which also gave the vibrations, and relaxed with its cell in r²SCAN (our DFT code). The gap with vibrations is from one snapshot, so its difference from the gap at rest is noisy. A gap is at Γ. It passes over one filled level for every 20 anions, and up to as many empty ones that are spread over fewer than ten atoms. The optical permittivity is from r²SCAN in VASP.", "check_against_measurements": {"summary": "This method failed its check, against internal photoemission from one group on 12 channels and photoemission from seven groups on silicon. Between channels, a change in the insulator's conduction edge over the channel's valence edge was 0.68 eV off (root mean square), where 0.5 was allowed and predicting no change gives 0.70. A change of insulator was 0.69 eV off for electrons, against 0.64, and 0.87 for holes, against 0.92. Without silica, both were about twice as far off as predicting no change. Against internal photoemission, the conduction edges of insulators other than silica lay 0.5 eV too low on silicon, on average, and 0.5 eV too high on germanium. Barriers for holes were 0.7 eV too high on average, and Al₂O₃'s and HfO₂'s on silicon 0.9 to 2.3 eV too high. Nine of the alloy channels weren't compared, SiGe among them. The channel's gap, which the barrier for electrons subtracts, is unchecked, as are the density, the permittivity and the bonds.", "properties": {}}, "caveats": ["By our own rule, a cell is partly crystallised if its cations' strongest Bragg peak is over half a perfect crystal's. Glassy ones have 0.15 to 0.4 of it, and some lie between.", "The hybrid's gaps of these glasses can miss those of real films by about 2 eV either way. Silica's is 9.9 eV against a measured 8.9 (Afanas'ev and Stesmans, 2000)."], "quench_ps": 13.8, "partly_crystallised": false, "density_g_cm3": 2.722, "optical_permittivity_zz": 2.366, "gap_ev": {"r2scan": 4.42, "hse06": 5.492, "dielectric_dependent_pbe0": 7.915, "dielectric_dependent_pbe0_with_vibrations": 8.339}, "cations": {"Si": {"anions_around": 4.0, "median_bond_angstrom": 1.625}, "Ta": {"anions_around": 5.0, "median_bond_angstrom": 1.91}}, "largest_force_left_ev_angstrom": 0.029, "structure_from_learned_potential": {"lattice_angstrom": [[12.116, 0.0, 0.0], [0.0, 12.116, 0.0], [0.0, 0.0, 12.116]], "sites_fractional": [["Ta", 0.4317, 0.1209, 0.128], ["Si", 0.5929, 0.6521, 0.3792], ["Si", 0.0443, 0.3299, 0.1941], ["Si", 0.9426, 0.0663, 0.4547], ["Si", 0.0332, 0.241, 0.9636], ["O", 0.1231, 0.2599, 0.2756], ["O", 0.0188, 0.9626, 0.4226], ["O", 0.4266, 0.0791, 0.6831], ["Si", 0.9682, 0.5534, 0.1536], ["O", 0.5477, 0.9418, 0.8016], ["O", 0.8938, 0.6443, 0.2137], ["O", 0.2291, 0.2026, 0.4499], ["Si", 0.4112, 0.6826, 0.7339], ["O", 0.1593, 0.796, 0.8259], ["O", 0.5733, 0.136, 0.8783], ["O", 0.3215, 0.4331, 0.9588], ["O", 0.2185, 0.0555, 0.6148], ["O", 0.3778, 0.7673, 0.8333], ["O", 0.9456, 0.5119, 0.5188], ["Si", 0.0498, 0.588, 0.9204], ["O", 0.9847, 0.6939, 0.8777], ["Si", 0.9965, 0.7815, 0.6172], ["Si", 0.7506, 0.9307, 0.0961], ["Si", 0.6498, 0.0893, 0.2795], ["O", 0.8755, 0.9815, 0.083], ["O", 0.268, 0.3867, 0.7619], ["Ta", 0.6175, 0.4698, 0.8459], ["N", 0.056, 0.47, 0.2292], ["O", 0.9178, 0.288, 0.2075], ["Si", 0.2846, 0.4893, 0.845], ["O", 0.8369, 0.0463, 0.5336], ["Si", 0.2224, 0.7221, 0.5467], ["Si", 0.9994, 0.3865, 0.7694], ["O", 0.5513, 0.2202, 0.0724], ["O", 0.9623, 0.4765, 0.8793], ["O", 0.3747, 0.2202, 0.9786], ["N", 0.9177, 0.784, 0.5018], ["Si", 0.8072, 0.7443, 0.2506], ["O", 0.7202, 0.2025, 0.26], ["Ta", 0.9327, 0.3563, 0.5279], ["O", 0.2368, 0.4232, 0.3642], ["Si", 0.0458, 0.5589, 0.5959], ["O", 0.0244, 0.1102, 0.9785], ["Si", 0.6286, 0.6096, 0.6168], ["Si", 0.197, 0.2757, 0.7624], ["N", 0.0786, 0.292, 0.8384], ["O", 0.8902, 0.8427, 0.293], ["O", 0.5178, 0.0996, 0.2547], ["N", 0.3441, 0.7134, 0.6153], ["Si", 0.8411, 0.2352, 0.3075], ["Si", 0.2194, 0.7583, 0.3159], ["O", 0.5144, 0.7541, 0.4332], ["O", 0.7522, 0.428, 0.9129], ["O", 0.7548, 0.8013, 0.1385], ["O", 0.6834, 0.9528, 0.9798], ["O", 0.6498, 0.5019, 0.6957], ["Si", 0.9829, 0.839, 0.3878], ["O", 0.4804, 0.01, 0.0182], ["O", 0.2501, 0.8344, 0.2121], ["O", 0.9972, 0.9054, 0.9278], ["O", 0.0481, 0.5962, 0.0523], ["O", 0.2892, 0.9602, 0.8016], ["O", 0.0714, 0.3452, 0.4646], ["N", 0.8359, 0.3113, 0.4242], ["O", 0.1571, 0.6016, 0.5353], ["O", 0.1685, 0.5574, 0.8704], ["O", 0.7131, 0.8719, 0.5171], ["O", 0.2646, 0.1682, 0.7963], ["Si", 0.9969, 0.9888, 0.0302], ["Si", 0.5096, 0.2335, 0.946], ["Si", 0.3012, 0.0632, 0.7218], ["N", 0.1102, 0.3018, 0.066], ["O", 0.6928, 0.9966, 0.1955], ["O", 0.9068, 0.2895, 0.9684], ["O", 0.6309, 0.0357, 0.6217], ["O", 0.6611, 0.053, 0.4064], ["O", 0.4637, 0.8938, 0.5877], ["Si", 0.7771, 0.7576, 0.4936], ["Si", 0.573, 0.0056, 0.9196], ["Si", 0.415, 0.7897, 0.5123], ["Ta", 0.2759, 0.3299, 0.0692], ["O", 0.5925, 0.5732, 0.4944], ["O", 0.1249, 0.8062, 0.5863], ["O", 0.2231, 0.629, 0.2786], ["O", 0.3763, 0.5626, 0.7844], ["O", 0.9055, 0.1208, 0.3396], ["N", 0.7313, 0.7091, 0.367], ["O", 0.342, 0.2458, 0.1811], ["O", 0.3006, 0.031, 0.14], ["O", 0.9025, 0.3396, 0.6912], ["O", 0.2657, 0.8664, 0.9984], ["O", 0.5388, 0.6805, 0.6911], ["Si", 0.1744, 0.3082, 0.3883], ["Si", 0.5199, 0.9821, 0.6739], ["Si", 0.1575, 0.1572, 0.5544], ["Si", 0.7098, 0.0031, 0.5192], ["O", 0.9934, 0.6569, 0.6664], ["O", 0.0259, 0.1427, 0.528], ["O", 0.5559, 0.6, 0.2692], ["O", 0.089, 0.7724, 0.3465], ["N", 0.2896, 0.7819, 0.4351], ["O", 0.5744, 0.5864, 0.9137], ["O", 0.5252, 0.3468, 0.8784], ["Si", 0.2285, 0.9223, 0.1146], ["Si", 0.2764, 0.8465, 0.8675], ["O", 0.9684, 0.8548, 0.7252], ["O", 0.7421, 0.6799, 0.5984], ["Si", 0.8671, 0.4153, 0.9711], ["O", 0.097, 0.9544, 0.112], ["Si", 0.0279, 0.8152, 0.8388], ["Si", 0.1952, 0.5022, 0.2622], ["O", 0.2647, 0.4546, 0.1583], ["O", 0.8795, 0.4757, 0.0862], ["O", 0.1533, 0.2591, 0.6393], ["O", 0.0719, 0.4637, 0.688]]}, "structure_after_r2scan": {"lattice_angstrom": [[11.838, -0.025, 0.174], [-0.025, 12.395, 0.044], [0.174, 0.044, 12.087]], "sites_fractional": [["Ta", 0.4312, 0.1231, 0.1293], ["Si", 0.5918, 0.6497, 0.3805], ["Si", 0.0455, 0.3369, 0.1987], ["Si", 0.9511, 0.064, 0.4464], ["Si", 0.0294, 0.2441, 0.969], ["O", 0.126, 0.2707, 0.2806], ["O", 0.0254, 0.9613, 0.4095], ["O", 0.4313, 0.0777, 0.687], ["Si", 0.9717, 0.5553, 0.1541], ["O", 0.5464, 0.9386, 0.8047], ["O", 0.8984, 0.6504, 0.207], ["O", 0.2392, 0.2165, 0.4521], ["Si", 0.4081, 0.6809, 0.7334], ["O", 0.1571, 0.7914, 0.8305], ["O", 0.5788, 0.1302, 0.8741], ["O", 0.319, 0.4317, 0.9519], ["O", 0.2262, 0.0594, 0.6096], ["O", 0.3762, 0.7632, 0.8339], ["O", 0.9389, 0.5136, 0.5177], ["Si", 0.047, 0.5881, 0.9174], ["O", 0.9783, 0.6938, 0.8833], ["Si", 0.9918, 0.7781, 0.6189], ["Si", 0.7486, 0.931, 0.0975], ["Si", 0.648, 0.089, 0.2812], ["O", 0.8744, 0.9842, 0.0838], ["O", 0.2692, 0.38, 0.7576], ["Ta", 0.6152, 0.4668, 0.8459], ["N", 0.0585, 0.4747, 0.2314], ["O", 0.9166, 0.2961, 0.2143], ["Si", 0.2819, 0.4838, 0.8372], ["O", 0.8423, 0.0399, 0.5268], ["Si", 0.2216, 0.7203, 0.545], ["Si", 0.9954, 0.3874, 0.772], ["O", 0.5554, 0.2166, 0.0661], ["O", 0.9583, 0.4772, 0.8818], ["O", 0.375, 0.2201, 0.9755], ["N", 0.9189, 0.7868, 0.5009], ["Si", 0.8095, 0.7461, 0.2484], ["O", 0.7209, 0.1993, 0.2633], ["Ta", 0.9255, 0.3612, 0.5336], ["O", 0.2388, 0.4312, 0.3674], ["Si", 0.0395, 0.5595, 0.5948], ["O", 0.0243, 0.1147, 0.9812], ["Si", 0.6305, 0.6105, 0.6177], ["Si", 0.1952, 0.2712, 0.763], ["N", 0.075, 0.2951, 0.8416], ["O", 0.8934, 0.842, 0.2908], ["O", 0.5139, 0.1033, 0.2574], ["N", 0.3423, 0.7151, 0.616], ["Si", 0.841, 0.2355, 0.3131], ["Si", 0.2262, 0.7566, 0.3126], ["O", 0.5227, 0.7542, 0.4411], ["O", 0.7461, 0.4356, 0.9258], ["O", 0.7545, 0.8044, 0.1392], ["O", 0.6842, 0.9504, 0.9801], ["O", 0.6562, 0.5064, 0.6976], ["Si", 0.9866, 0.8392, 0.3848], ["O", 0.479, 0.013, 0.0192], ["O", 0.2543, 0.8346, 0.2086], ["O", 0.9985, 0.9104, 0.925], ["O", 0.0545, 0.5927, 0.0491], ["O", 0.2847, 0.9551, 0.7941], ["O", 0.0693, 0.3461, 0.4721], ["N", 0.8328, 0.3069, 0.4323], ["O", 0.1545, 0.603, 0.5333], ["O", 0.1645, 0.5536, 0.8595], ["O", 0.7113, 0.8717, 0.5086], ["O", 0.2592, 0.163, 0.7971], ["Si", 0.9983, 0.9921, 0.028], ["Si", 0.5139, 0.2276, 0.9398], ["Si", 0.3007, 0.0617, 0.7214], ["N", 0.1094, 0.3046, 0.0689], ["O", 0.6879, 0.9964, 0.1968], ["O", 0.9008, 0.2936, 0.9771], ["O", 0.6372, 0.0297, 0.6245], ["O", 0.658, 0.052, 0.4081], ["O", 0.463, 0.8941, 0.5907], ["Si", 0.776, 0.7591, 0.4896], ["Si", 0.5742, 0.0037, 0.9196], ["Si", 0.417, 0.7914, 0.5146], ["Ta", 0.2784, 0.3312, 0.0676], ["O", 0.594, 0.5726, 0.4972], ["O", 0.1237, 0.8031, 0.5878], ["O", 0.2309, 0.6303, 0.2734], ["O", 0.3722, 0.5597, 0.7743], ["O", 0.9118, 0.1249, 0.3366], ["N", 0.7334, 0.7068, 0.3654], ["O", 0.3427, 0.2469, 0.1793], ["O", 0.2985, 0.0324, 0.1441], ["O", 0.8946, 0.341, 0.6988], ["O", 0.2701, 0.8731, 0.9957], ["O", 0.5398, 0.6806, 0.6927], ["Si", 0.1775, 0.3169, 0.3926], ["Si", 0.5213, 0.9789, 0.6767], ["Si", 0.1642, 0.1596, 0.552], ["Si", 0.7124, 0.9994, 0.516], ["O", 0.9854, 0.6548, 0.6667], ["O", 0.0356, 0.1355, 0.519], ["O", 0.5458, 0.6018, 0.2747], ["O", 0.0925, 0.7681, 0.3459], ["N", 0.2939, 0.7795, 0.4329], ["O", 0.553, 0.573, 0.9138], ["O", 0.5316, 0.3368, 0.8684], ["Si", 0.2309, 0.924, 0.1141], ["Si", 0.2756, 0.8457, 0.8659], ["O", 0.9621, 0.8479, 0.7287], ["O", 0.7431, 0.6841, 0.5973], ["Si", 0.8632, 0.4175, 0.9796], ["O", 0.0968, 0.9548, 0.1098], ["Si", 0.0228, 0.8136, 0.8424], ["Si", 0.2013, 0.5057, 0.2618], ["O", 0.2698, 0.4517, 0.158], ["O", 0.8808, 0.4772, 0.0927], ["O", 0.1471, 0.2531, 0.6426], ["O", 0.0661, 0.4632, 0.6844]]}, "run_times": ["r²SCAN and HSE06 on the channel's crystal in our DFT code (8 atoms): 52 s on 16 vCPUs (AMD EPYC).", "melt, quench and vibrations of the glass with PET-MAD, 6 runs (115 atoms): 2,370 to 4,252 s each on 4 vCPUs (AMD EPYC).", "r²SCAN relaxation of the glass in our DFT code, 6 runs (115 atoms): 132 to 365 s each on 16 vCPUs (AMD EPYC, Intel Xeon).", "levels of the glass in our DFT code, once with HSE06 and twice with dielectric-dependent PBE0, 6 runs (115 atoms): 312 to 806 s each on 16 vCPUs (AMD EPYC, Intel Xeon).", "melt and quench of the insulator on the channel with PET-MAD, 10 runs (271 atoms): 1,083 to 1,576 s each on 16 vCPUs (AMD EPYC).", "r²SCAN relaxation of the stack in our DFT code, 10 runs (271 atoms): 432 to 842 s each on 16 vCPUs (AMD EPYC, Intel Xeon)."]}